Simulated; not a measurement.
{"formula": "Tl2PbSnF6", "space_group": "P1", "property": "spin–orbit splittings at the band edges", "method": {"name": "r²SCAN with spin–orbit coupling", "program": "dft", "known_error": "In our tests on 11 semiconductors with no atom heavier than tellurium, r²SCAN's split-off energies were typically 5% under the measured ones (in Carrier and Wei, arXiv:cond-mat/0403409), while its gaps are usually too narrow, and its spin splittings have had only one test against measurement (Sakano et al., arXiv:1205.3005)."}, "notes": ["The bands, and so the gap, were made self-consistent with spin–orbit coupling, with no atom moved.", "Coordinates of k are in the reciprocal axes of the conventional cell.", "The remaining notes are on the crystal's structure and ground state.", "Without spin–orbit coupling, the gap in r²SCAN of a halide of Tl or Pb is typically about 10% too narrow.", "With spin–orbit coupling a gap in r²SCAN is usually too narrow, so it needn't be nearer the real one than the gap without."], "structure": {"cell": {"a": 6.664, "b": 6.111, "c": 6.646, "alpha": 68.47, "beta": 54.4, "gamma": 69.36}, "sites": [["Tl", "1a", 0, 0, 0], ["Tl", "1a", 0.4923, 0.5064, 0.4988], ["Pb", "1a", 0.254, 0.2554, 0.2567], ["Sn", "1a", 0.769, 0.746, 0.7556], ["F", "1a", 0.1232, 0.8922, 0.5614], ["F", "1a", 0.0594, 0.3869, 0.6338], ["F", "1a", 0.43, 0.6008, 0.1166], ["F", "1a", 0.6282, 0.0553, 0.9231], ["F", "1a", 0.5391, 0.1253, 0.3617], ["F", "1a", 0.8838, 0.6035, 0.0167]], "relaxed_in": "r²SCAN", "starting_structure": "a calculated one from the Alexandria database"}, "values": {"r²SCAN_gap_without_the_coupling_eV": 3.23, "r²SCAN_gap_with_the_coupling_eV": 3.04, "valence_top_at": "near k = (0.01, 0.03, 0.01)", "conduction_bottom_at": "near k = (−0.07, 0.42, 0.49)", "valence_spin_splitting_meV": 4, "valence_spin_splitting_coefficient_α_eV_Å": 0.08, "conduction_spin_splitting_meV": 74, "conduction_spin_splitting_coefficient_α_eV_Å": 0.58}, "ground_state": {"method": "r²SCAN", "program": "dft", "energy_above_hull_meV_per_atom": 25, "magnetic_order": "none"}, "notes_on_the_results": {"notes": ["Without the coupling, neither edge is a threefold level that lies clear of the other bands, so no split-off energy is given.", "Spins at the valence edge: the band's two branches lie 4.2 meV apart. The edge lies 0.030 Å⁻¹ from Γ, where time reversal makes them meet, and under 1 meV higher than the band there. Near Γ they part by 2αk, with a linear coefficient α of 0.08 eV Å roughly along [1 −3 0], 0.06 roughly along [3 1 −3], and next to nothing at right angles to both. The spins mix Rashba's pattern with a radial one. Their component along any one axis makes up at most 64% of their squared length, with each direction of k weighted by its splitting squared. Rashba's pattern makes up 63% of the spins' squared length, with the same weights.", "Spins at the conduction edge: the band's two branches lie 74 meV apart. The edge lies 0.099 Å⁻¹ from the zone-boundary point k = (0, 0.5, 0.5), where time reversal makes them meet, and 41 meV lower than the band there. Near that point they part by 2αk, with a linear coefficient α of 0.58 eV Å roughly along [1 1 −1], 0.20 roughly along [1 −1 −2], and next to nothing at right angles to both. The spins keep mostly to one axis, roughly along [1 −1 −2]. Their component along it makes up 90% of their squared length, with each direction of k weighted by its splitting squared. Rashba's pattern makes up 60% of the spins' squared length, with the same weights."]}, "run_times": {"this_property": ["r²SCAN+SOC single point with band energies (10 atoms, 48 k-points, with a search for the band edges over many further k-points): 41 s on 16 vCPUs (Intel Xeon)."]}}